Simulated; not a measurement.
{"formula": "SnGeO4", "space_group": "I4_1md", "property": "point defect", "of": {"defect": "Sn vacancy"}, "method": {"name": "HSE06 supercell at one k-point, with the atoms held where r²SCAN left them after a search in PBEsol, and corrected for its size", "program": "VASP 6.6.1, with our DFT code for the band gap and the permittivities, and pydefect 0.10.1 for the correction", "known_error": "This sort of defect wasn't checked systematically, but donors' levels deeper than 0.1 eV were 0.3 eV from measured ones on average, and anion vacancies' 0.5 eV; it binds localised holes less deeply than our study in r²SCAN, by up to 2 eV in the widest gaps."}, "notes": ["Charges from +4 to −4 were calculated, in a supercell of 96 atoms whose images lie 11.0 Å apart. There, at one mean-value k-point, away from Γ, VASP relaxed 70 defect structures with PBEsol, and then, with r²SCAN, the best at each charge that the defect held. A relaxation stops, often at its first step in the second functional, once it is predicted to gain under 4 meV more in the first or 8 meV in the second, and that gain is counted. One that runs out of steps may have up to 50 meV left. The size correction (after Kumagai and Oba) uses a static permittivity of 10.1 to 17.8 by axis.", "The remaining notes are on the crystal's structure and ground state.", "The gap of an oxide of Zn, Cd, In or tetravalent Sn in r²SCAN is often half the real one."], "caution": "Some of these results are doubtful; see the notes after them.", "values": {"stable_charges": null, "transition_levels": null}, "structure": {"cell": {"a": 6.506, "c": 6.074}, "sites": [["Sn", "4a", 0, 0, 0], ["Ge", "4a", 0, 0, 0.497], ["O", "8b", 0, 0.1902, 0.2671], ["O", "8b", 0, 0.1944, 0.7327]], "relaxed_in": "r²SCAN", "starting_structure": "a calculated one from the Alexandria database"}, "ground_state": {"method": "r²SCAN", "program": "our DFT code", "energy_above_hull_meV_per_atom": 50, "magnetic_order": "none"}, "notes_on_the_results": {"notes": ["VASP then ran HSE06 on ten of the defect's structures and on the perfect cell, with the atoms held. Those are the states that were stable in r²SCAN or might become so, and the hybrid hasn't tested any other charge. The valence-band top is the perfect cell's highest level, moved by r²SCAN's step from its k-point to the true top, and the gap of 3.1 eV is HSE06's by our DFT code. These values leave out spin–orbit coupling, which hardly changes the ground state's gap.", "Its levels in HSE06 aren't settled, since not every run finished soundly.", "Counting from the valence-band top, the study from r²SCAN's energies, in the same gap, has (+3/+1) at 0.69 eV; (+1/0) at 1.37 eV; (0/−3) unsettled at 1.99 eV; (−3/−4) at 2.51 eV. That study's energy at a charge of −3 isn't plain r²SCAN's, whose self-interaction tends to spread a carrier. The trapped hole's energy is taken from its orbital, as calculated in the same structure without that carrier. Not all of that study's levels are settled.", "These further numbers aren't settled. By HSE06's own states, at +4, +3, +1, 0, −1, −2, −3 and −4, (+3/+1) lies 0.84 eV above the valence-band top, (+1/0) lies 1.17 eV above the valence-band top, (0/−3) lies 0.92 eV below the conduction-band bottom and (−3/−4) lies 0.77 eV below the conduction-band bottom."]}, "run_times": {"this_property": ["Our DFT code, r²SCAN single point (12 atoms, 4×4×4 k-mesh): 8 s on 4 vCPUs (AMD EPYC).", "Our DFT code, HSE06 single point (12 atoms, 4×4×4 k-mesh): 16 s on 16 vCPUs (AMD EPYC).", "Our DFT code, r²SCAN single point with band energies (12 atoms, 192 k-points, bands at 4 k-points): 11 s on 4 vCPUs (AMD EPYC).", "Our DFT code, r²SCAN DFPT Γ-point phonons, permittivity and Born charges with their ground state (12 atoms, 5×5×5 k-mesh, further k-points of its own for the field's response): 35 s on 16 vCPUs (AMD EPYC).", "pydefect, finite-size charge corrections, 81 runs: 2 to 4 s each on 4 vCPUs, summing to 3.0 min.", "Its runs, timed or not, include those on the perfect crystal, and the semilocal search for the defect's structures."]}}